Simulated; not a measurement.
{"formula": "K2PbO3", "space_group": "Pnma", "property": "lattice thermal conductivity", "of": {"temperature_K": 300}, "method": {"name": "the phonons' Boltzmann equation with three-phonon, four-phonon and isotope scattering, and wave-like tunnelling between branches, on forces from r²SCAN", "program": "The DFT code, phono3py 4.13 and FourPhonon 1.3, with our own scripts for the force constants", "known_error": "In our test of r²SCAN near 300 K on 7 crystals with such strongly damped phonons, it was typically a factor of 1.4 from the measured value, and mostly too low."}, "notes": ["The crystal is taken as perfectly ordered, and any mixing of its elements on one kind of site, as in a solid solution, would usually lower the conductivity, and greatly if their masses differ widely.", "The conductivity is a mean over directions, for the perfect lattice as it is at 0 K, whether or not that survives to this temperature.", "The force constants were fitted to the forces in 58 randomly displaced supercells, with Born charges found by perturbation theory with r²SCAN.", "The strongest bonds set the cubic forces' share, which says little of a loosely held atom.", "The carriers' medians are weighted by the heat that each mode carries, and that of the free path needn't be the product of the other two. These medians follow whichever modes still carry the heat, so more scattering can raise them.", "The carriers' speed along a direction is only its part that way, and the figures that name no direction are of the mean.", "Branches are counted from the lowest at each wavevector.", "The phonons' mesh has 245 wavevectors, and a listed mode's share of the heat is that of all its equivalent wavevectors together. The modes nearest Γ also stand for the longer waves that the mesh misses, so their shares, and those of the lowest frequencies, depend on the mesh.", "Tunnelling between branches is in the conductivity, and is left out of the shares of the heat and of the medians.", "An element's sites are numbered in the order in which the structure lists them.", "Wavevectors q are in the reciprocal axes of the conventional cell.", "The vibrations are calculated without spin–orbit coupling, which can shift them with such heavy atoms.", "The remaining notes are on the crystal's structure and ground state.", "A real form can lie above another if it is made at high pressure or temperature. DFT can also misrank two forms, as r²SCAN puts rutile above anatase, and hcp Co above bcc.", "The gap in r²SCAN is typically 20 to 30% too narrow, by our tests."], "caution": "Some of these results are doubtful; see the notes after them.", "values": {"conductivity_W_per_m_K": 1.6, "conductivity_by_axis_W_per_m_K": {"a": 2.4, "b": 1.4, "c": 0.98}, "isotopically_pure_conductivity_W_per_m_K": 1.6, "conductivity_in_100_nm_grains_W_per_m_K": 1.4, "conductivity_by_axis_within_one_100_nm_grain_W_per_m_K": {"a": 2.1, "b": 1.1, "c": 0.85}, "frequency_below_which_heat_is_carried_in_100_nm_grains_cm-1": {"50%": 51, "90%": 346}, "percent_of_heat_by_the_lowest_three_branches_in_100_nm_grains": 48, "lattice_thermal_diffusivity_mm2_per_s": 0.8, "isochoric_heat_capacity_MJ_per_m3_K": 1.97, "heat_carriers": {"median_free_path_nm": 9.0, "median_speed_km_per_s": 1.9, "median_lifetime_ps": 4.6, "percent_of_heat_capacity_that_carries_half_the_heat": 1.7}, "heat_carriers_along_the_best_direction": {"median_speed_km_per_s": 2.0, "median_lifetime_ps": 3.2, "percent_of_heat_capacity_that_carries_half_the_heat": 1.9}, "heat_carriers_along_the_worst_direction": {"median_speed_km_per_s": 1.2, "median_lifetime_ps": 6.4, "percent_of_heat_capacity_that_carries_half_the_heat": 0.5}, "frequency_below_which_heat_is_carried_cm-1": {"50%": 46, "90%": 346}, "percent_of_heat_by_frequency_cm-1": {"0 to 50": 56, "50 to 100": 18, "100 to 150": 9, "150 to 200": 2, "200 to 250": 1, "250 to 300": 1, "300 to 350": 5, "350 to 400": 3, "over 400": 5}, "percent_of_heat_by_branch": {"1": 15, "2": 19, "3": 21, "4": 6, "5": 6, "6": 2, "7 to 72": 31}, "modes_that_carry_the_most_heat": [{"branch": 3, "at": "q = (0, 1/5, 0)", "equivalent_wavevectors": 2, "frequency_cm-1": 24, "speed_km_per_s": 3.6, "lifetime_ps": 29, "percent_of_heat": 3.5}, {"branch": 2, "at": "q = (1/7, 1/5, 0)", "equivalent_wavevectors": 4, "frequency_cm-1": 26, "speed_km_per_s": 3.0, "lifetime_ps": 16, "percent_of_heat": 2.8}, {"branch": 2, "at": "q = (1/7, 1/5, 1/7)", "equivalent_wavevectors": 8, "frequency_cm-1": 30, "speed_km_per_s": 2.5, "lifetime_ps": 13, "percent_of_heat": 2.8}, {"branch": 3, "at": "q = (1/7, 0, 0)", "equivalent_wavevectors": 2, "frequency_cm-1": 38, "speed_km_per_s": 4.3, "lifetime_ps": 10, "percent_of_heat": 2.5}, {"branch": 3, "at": "q = (1/7, 0, 1/7)", "equivalent_wavevectors": 4, "frequency_cm-1": 43, "speed_km_per_s": 3.9, "lifetime_ps": 7.5, "percent_of_heat": 2.2}, {"branch": 3, "at": "q = (1/7, 1/5, 0)", "equivalent_wavevectors": 4, "frequency_cm-1": 40, "speed_km_per_s": 4.0, "lifetime_ps": 6.9, "percent_of_heat": 2.2}, {"branch": 2, "at": "q = (0, 1/5, 0)", "equivalent_wavevectors": 2, "frequency_cm-1": 12, "speed_km_per_s": 1.8, "lifetime_ps": 66, "percent_of_heat": 2.1}, {"branch": 3, "at": "q = (0, 1/5, 1/7)", "equivalent_wavevectors": 4, "frequency_cm-1": 32, "speed_km_per_s": 3.1, "lifetime_ps": 9.7, "percent_of_heat": 1.7}], "heat_capacity_weighted_anharmonic_linewidth_percent_of_frequency": 5.0, "cubic_forces_at_classical_thermal_displacements_percent_of_harmonic": 20, "four_phonon_percent_of_heat_carrying_phonons_scattering": 13, "tunnelling_percent_of_conductivity": 19}, "structure": {"cell": {"a": 6.019, "b": 10.572, "c": 6.954}, "sites": [["K", "8d", 0.2314, 0.0857, 0.1117], ["Pb", "4c", 0.2689, 0.25, 0.6508], ["O", "4c", 0.3743, 0.25, 0.3736], ["O", "8d", 0.0066, 0.1158, 0.719]], "relaxed_in": "r²SCAN", "starting_structure": "a calculated one from the Materials Project"}, "ground_state": {"method": "r²SCAN", "program": "dft", "energy_above_hull_meV_per_atom": 27, "magnetic_order": "none"}, "notes_on_the_results": {"notes": ["The conductivity would be 14% higher without four-phonon scattering, and 1% lower in the relaxation-time approximation.", "Our own correction for the longest sound waves, which phono3py's mesh samples poorly, gives 10% of the conductivity.", "The grains' walls are taken to scatter every phonon. The conductivity in grains includes 0.29 W/(m K) of tunnelling, which was calculated again with the walls' scattering added to the modes' widths. The values by axis within one grain include tunnelling.", "Tunnelling isn't calculated again for the mean values without four-phonon scattering and with one isotope of each element, but is held at 0.29 W/(m K).", "By the fitted force constants, the lowest optical mode at Γ is 45 cm⁻¹, moving the atoms mostly along a, with 83% of its kinetic energy on Pb and 13% on O (11% on O2); and the lowest mode of the waves that double the cell, at q = (0, 1/2, 0), is 27 cm⁻¹, moving the atoms mostly along a, with 65% of its kinetic energy on Pb, 20% on K and 15% on O (11% on O2). Under 40 cm⁻¹ the fit can be off by tens of cm⁻¹, and can hide a weak instability. A mode can be low because its atoms are heavy, so these shares needn't show which atom is held most loosely.", "At 300 K its phonons are strongly damped. Heat then also shifts their frequencies, which is left out, and can change the value by a third or more.", "A separate calculation of its harmonic spectrum, by frozen waves, found no imaginary mode at its own wavevectors.", "The remaining notes are on the crystal's structure and ground state.", "The crystal lies 27 meV per atom above another structure of this formula, a measured one (COD 1527292) in space group P6_3/mcm."]}, "run_times": {"this_property": ["Drawing of randomly displaced supercells: 1 s on 4 vCPUs (AMD EPYC).", "r²SCAN single point, 62 runs: from 10 s (72 atoms, 2×2×2 k-mesh) to 1.9 min (120 atoms, 12 k-points) on 16 vCPUs, summing to 34 min.", "r²SCAN DFPT permittivity and Born charges with their ground state (24 atoms, 36 k-points, further k-points of its own for the field's response): 45 s on 16 vCPUs (Intel Xeon).", "phono3py and FourPhonon, phonon Boltzmann transport with three-phonon scattering and randomly sampled four-phonon processes, after a fit of force constants to given forces (24 atoms, 245 three-phonon q-points): 4.7 min on 16 vCPUs (AMD EPYC).", "Together these used 11 vCPU-hours."]}}